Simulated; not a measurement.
{"material": "amorphous Ge₂₄Ga₁₂Se₆₄", "nominal_atomic_percent": {"Ga": 12.0, "Ge": 24.0, "Se": 64.0}, "how_its_cells_were_made": "A learned potential (a NEP) cooled 6 melts of about 100 atoms (starting temperature 1200 K) at 0.7 K/ps, under 0.3 GPa, and another, PET-MAD, annealed them. VASP, in r²SCAN+rVV10 without spin, then relaxed each glass's atoms and volume at 0 K. The melts were cooled under a load, which was chosen to bring six trial glasses near their measured densities. So fast a quench leaves more disorder than a real glass has, and the composition may really crystallise or unmix.", "cell": "Number 4 of 6. One cell's values scatter about the glass's.", "atoms_in_the_cell": {"Ga": 12, "Ge": 24, "Se": 64}, "structure": {"method": "A learned potential's quench, last relaxed in r²SCAN+rVV10 by our DFT code.", "cubic_cell_side_angstrom": 14.372, "positions_angstrom": {"Ga": [[13.24, 10.86, 14.31], [8.0, 13.69, 11.57], [10.82, 5.21, 5.78], [4.57, 13.12, 10.34], [13.88, 5.91, 6.45], [7.95, 6.87, 10.27], [1.0, 12.87, 2.55], [10.49, 8.26, 12.91], [0.76, 8.29, 8.51], [12.51, 10.88, 3.6], [7.13, 6.28, 4.99], [13.32, 2.91, 4.51]], "Ge": [[9.49, 10.39, 1.27], [3.36, 7.27, 1.94], [6.07, 5.79, 8.32], [8.96, 8.79, 4.52], [11.16, 14.09, 9.19], [4.25, 4.03, 0.77], [4.21, 0.7, 2.17], [7.73, 13.78, 1.39], [9.07, 12.32, 6.41], [0.84, 8.86, 2.39], [1.06, 2.84, 7.6], [2.64, 1.05, 9.52], [3.07, 6.96, 9.75], [14.12, 1.78, 1.94], [7.7, 6.31, 0.57], [9.84, 1.3, 13.18], [11.42, 2.91, 7.6], [4.75, 7.05, 13.01], [12.34, 3.16, 13.43], [7.06, 2.91, 2.63], [13.21, 10.39, 11.11], [13.48, 11.51, 8.11], [6.3, 13.06, 7.51], [10.09, 5.06, 11.98]], "Se": [[12.92, 8.75, 13.02], [9.25, 7.01, 6.16], [8.26, 4.85, 3.33], [6.88, 6.11, 12.44], [7.21, 13.35, 5.32], [13.0, 8.6, 3.1], [2.5, 0.99, 7.15], [1.63, 4.83, 6.56], [6.61, 3.6, 0.35], [1.27, 7.13, 0.84], [5.09, 8.3, 0.64], [3.07, 8.24, 7.8], [10.25, 7.38, 10.69], [9.73, 8.25, 2.34], [4.04, 5.2, 2.84], [0.79, 6.53, 10.16], [5.13, 1.2, 10.0], [3.8, 8.5, 11.48], [6.54, 8.07, 8.79], [13.38, 1.8, 6.72], [13.46, 13.72, 9.37], [0.35, 14.24, 0.72], [6.5, 1.03, 8.1], [12.51, 4.81, 11.79], [7.94, 11.5, 8.29], [14.13, 3.64, 0.44], [4.2, 12.3, 8.09], [8.0, 1.7, 11.77], [13.66, 8.22, 6.67], [10.22, 6.27, 14.25], [1.15, 2.64, 3.65], [3.29, 5.18, 13.31], [11.51, 11.75, 1.52], [2.77, 8.69, 3.76], [6.63, 8.65, 4.56], [2.96, 2.03, 0.63], [10.09, 12.79, 10.81], [1.07, 10.83, 1.03], [2.39, 13.74, 11.12], [12.07, 1.52, 3.07], [12.09, 0.97, 12.56], [5.64, 14.24, 0.45], [9.22, 13.45, 13.93], [8.67, 1.13, 2.71], [12.74, 5.28, 4.33], [10.49, 1.97, 9.5], [1.14, 2.82, 9.98], [4.32, 4.96, 9.69], [8.04, 4.75, 9.1], [5.19, 2.12, 3.85], [5.44, 5.14, 6.15], [10.42, 10.53, 5.36], [13.4, 12.3, 12.47], [9.86, 3.05, 5.85], [7.79, 11.57, 2.42], [6.28, 12.08, 11.56], [3.18, 13.41, 3.47], [0.84, 10.41, 9.8], [12.02, 5.2, 8.01], [14.09, 12.35, 4.51], [10.98, 13.6, 6.8], [8.92, 9.98, 13.4], [11.71, 10.18, 9.35], [10.21, 3.11, 0.25]]}}, "density": {"method": "The volume that VASP's r²SCAN+rVV10 gave after the learned potential's quench.", "known_error": "It was about 4% under the measured density in 32 chalcogenide glasses and films.", "g_per_cm3": 4.27}, "thermal_conductivity": {"method": "Calculated by the harmonic theory of Allen and Feldman, in r²SCAN+rVV10 without spin, by our plane-wave PAW DFT code. That relaxed the cell's atoms again at its volume, to 0.003 eV/Å, and found its force constants by perturbation theory, at 420 eV and Γ. They were interpolated to 4×4×4 wavevectors, with the long-ranged forces of the Born charges. A mode's diffusivity sums its couplings to the others by the heat flux, and we gave that sum's delta function a Gaussian's standard deviation of 0.44 meV, which is four spacings of the lower half of the modes. The modes have Bose–Einstein statistics, and the structure is frozen at every temperature. Anharmonicity, the long free paths of sound waves, any electrons' heat and a film's interfaces are left out.", "known_error": "It usually reads low, and it failed its check on changes. For about 35 chalcogenide glasses and films at room temperature, it gave a median of about 0.75 of the measured value, and 0.6 to 1.15 for eight in ten. Most bulk selenides read about 0.7, as did Ge₂Sb₂Te₅, the best-measured film, while one laboratory's films and two Te-rich glasses mostly read high. It followed the changes among bulk Ge–Ga–Se glasses, but among like tellurides it did worse than assuming none. Other temperatures are unchecked, and many such glasses soften or crystallise below 600 K.", "at_300_k_w_per_m_k": 0.163, "along_x_y_and_z_at_300_k_w_per_m_k": [0.177, 0.174, 0.138], "by_temperature_w_per_m_k": {"100 K": 0.14, "150 K": 0.153, "200 K": 0.158, "250 K": 0.161, "300 K": 0.163, "400 K": 0.165, "500 K": 0.166, "600 K": 0.166}}, "dielectric_response": {"method": "Perturbation theory in r²SCAN+rVV10 by our DFT code, on one shifted k-point, with the ions' part from the harmonic modes at Γ. One soft mode can dominate that part in a cell.", "known_error": "These weren't checked against measurements, and defect levels in a quenched cell's gap can inflate them. In 99 chalcogenide cells the electronic constant was a median 6% above that of a method in VASP, and the static one 9%.", "electronic_dielectric_constant": 6.12, "static_dielectric_constant": 9.14, "mean_born_charges_e": {"Ga": 2.29, "Ge": 2.37, "Se": -1.32}}, "run_times": ["r²SCAN+rVV10 relaxation, perturbation theory with a field and Allen–Feldman sums in our DFT code (100 atoms): 3,307 s on 16 vCPUs (AMD EPYC)."]}